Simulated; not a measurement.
{"formula": "GdScO3", "space_group": "Pnma", "property": "the f ion's valence, multiplet and levels, and the gap that they leave", "method": {"name": "the Hubbard-I limit, starting from the crystal as relaxed in r²SCAN", "program": "Elk 10.2.4; Quantum ESPRESSO 7.5 for the free ion's tabulated level and orbital", "run_in": "PBEsol", "as_run": ["Hubbard-I limit, from all-electron PBEsol without spin in Elk, with Gd's 4f electrons held in its core. The model omits their mixing with the bands, and their crystal field. The count is changed on every Gd at once, so a dilute one's levels may differ."], "by_quantity": ["effective moment of the f ion: the free ion's multiplets, at 300 K", "position of the lowest empty 4f level, valence of the f ion: Hubbard-I limit"], "in_general": "All-electron PBEsol holds the f electrons in the core. Half an electron more or fewer gives the energy to gain or lose one. The free ion's multiplets are added, scaled to the lanthanides' measured spectra and ionisation energies (NIST). Mixing, crystal field and relaxation are left out. The loss energy is within 0.4 eV of EuO's and Ce₂O₃'s measured gaps, the gain energy 1 eV under Eu₂O₃'s (arXiv:1203.6771, cond-mat/0503667). Elk gives the crystal's levels, Quantum ESPRESSO the free ion's level and orbital, and TRIQS its multiplets. Our own scripts integrate the orbital's repulsion, add these up and choose the valence.", "caveats": ["PBEsol puts the filled bands too high.", "The f level, and any gap that it sets, moves by about 0.3 eV with the size of the sphere in which the f electrons are held."]}, "notes": ["Hubbard-I limit, from all-electron PBEsol without spin in Elk, with Gd's 4f electrons held in its core. The model omits their mixing with the bands, and their crystal field. The count is changed on every Gd at once, so a dilute one's levels may differ.", "The free ion's ground multiplet is ⁸S7/2, with g = 1.99 and a saturated moment of 7.0 μB, and the next lies 3.7 eV higher. Its effective moment at 300 K is 7.9 μB."], "values": {"f_ion's_valence_in_the_Hubbard-I_limit": 3, "energy_to_lift_an_f_electron_into_the_empty_bands_in_the_Hubbard-I_limit_in_eV": 9.7, "energy_to_bring_an_electron_from_the_filled_bands_into_the_f_shell_in_the_Hubbard-I_limit_in_eV": 8.0, "gap_in_the_Hubbard-I_limit_where_it_is_zero_or_a_4f_level_sets_it_in_eV": null, "PBEsol_gap_of_the_bands_other_than_f_at_the_valence_in_the_Hubbard-I_limit_in_eV": 4.5, "free_f_ion's_effective_moment_at_300_K_in_μB": 7.9}, "structure": {"cell": {"a": 5.75, "b": 7.944, "c": 5.479}, "sites": [["Gd", "4c", 0.0609, 0.25, 0.4819], ["Sc", "4a", 0, 0, 0], ["O", "4c", 0.4498, 0.25, 0.6221], ["O", "8d", 0.1953, 0.5638, 0.6929]], "relaxed_in": "r²SCAN", "starting_structure": "a measured one from the Crystallography Open Database"}, "notes_on_the_results": {"notes": ["Gd is trivalent here, with seven 4f electrons. For each Gd, it would cost 9.7 eV to lift one into the empty bands and 8.0 eV to bring one in from the filled bands.", "With trivalent Gd, the other bands have a gap of 4.5 eV, which PBEsol usually makes 1 to 2 eV too small. PBEsol puts the filled bands too high. With Eu³⁺ filling the cells of 15 hosts, the cost of gaining an electron came out 0.2 to 2 eV under the peak of its charge-transfer absorption in them (Dorenbos, J. Mater. Chem. C 11, 8129, 2023), and least so beside Ti, V or S. The 4f levels lie outside that gap, though they may lie just inside the true one.", "Before rounding, the two costs add up to 17.7 eV. Of that, 4.5 eV is the bands' gap, and +5.1 eV comes from Hund's rules and spin–orbit coupling. The other 8.1 eV is mostly the screened repulsion U between evenly spread 4f electrons, and partly the Fermi level's shift as the other bands fill or empty.", "Leaving the ion in an excited multiplet gives further strong peaks, which cost up to 0.6 eV more in photoemission (for the strongest peak)."]}, "run_times": {"this_calculation": ["Elk, PBEsol all-electron ground state with f electrons in the core, 3 runs (20 atoms): 7.3 to 10 min each on 16 vCPUs (AMD EPYC), summing to 27 min."]}}